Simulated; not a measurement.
{"formula": "BaAl2Te4", "space_group": "P4/nbm", "property": "point defect", "of": {"defect": "interstitial H"}, "method": {"name": "HSE06 supercell at one k-point, with the atoms held where r²SCAN+rVV10 left them after a search in PBEsol, and corrected for its size", "program": "VASP 6.6.1, with our DFT code for the band gap and the permittivities, and pydefect 0.10.1 for the correction", "known_error": "This sort of defect wasn't checked systematically, but donors' levels deeper than 0.1 eV were 0.3 eV from measured ones on average, and anion vacancies' 0.5 eV."}, "notes": ["Charges from +1 to −1 were calculated, in a supercell of 56 atoms whose images lie 13.4 Å apart. There, at one mean-value k-point, away from Γ, VASP relaxed nine defect structures with PBEsol, and then, with r²SCAN+rVV10, the best at each charge that the defect held. A relaxation stops, often at its first step in the second functional, once it is predicted to gain under 4 meV more in the first or 8 meV in the second, and that gain is counted. One that runs out of steps may have up to 50 meV left. The size correction (after Kumagai and Oba) uses a static permittivity of 8.7 to 10.6 by axis.", "Only its likeliest places were calculated, so a lower one may have been missed. Only the nearest neighbours are listed, so longer bonds may be left out.", "The remaining notes are on the crystal's structure and ground state.", "The gap in r²SCAN+rVV10 is typically 20 to 30% too narrow, by our tests.", "With spin–orbit coupling a gap in r²SCAN+rVV10 is usually too narrow, so it needn't be nearer the real one than the gap without."], "caution": "Some of these results are doubtful; see the notes after them.", "values": {"host_band_gap_eV": 2.25, "stable_charges": null, "transition_levels": [{"charges": "+1/-1", "above_valence_band_eV": null, "below_conduction_band_eV": null}]}, "structure": {"origin_choice": 2, "cell": {"a": 8.551, "c": 6.709}, "sites": [["Ba", "2a", 0.25, 0.25, 0], ["Al", "2c", 0.75, 0.25, 0], ["Al", "2d", 0.75, 0.25, 0.5], ["Te", "8m", 0.0821, 0.9179, 0.2513]], "relaxed_in": "r²SCAN+rVV10", "starting_structure": "a measured one from the Crystallography Open Database"}, "ground_state": {"method": "r²SCAN+rVV10", "program": "our DFT code", "energy_above_hull_meV_per_atom": 0, "magnetic_order": "none"}, "notes_on_the_results": {"notes": ["VASP then ran HSE06 on four of the defect's structures and on the perfect cell, with the atoms held. Those are the states that were stable in r²SCAN or might become so, and the hybrid hasn't tested any other charge. The valence-band top is the perfect cell's highest level, moved by r²SCAN's step from its k-point to the true top, and the gap of 2.3 eV is HSE06's by our DFT code. These values leave out spin–orbit coupling, which narrows the ground state's gap by 0.24 eV.", "As the Fermi level rises through the gap, the defect's charge seems to go from +1 to −1. (+1/−1) isn't settled: at a charge of 0, the study in r²SCAN, with self-interaction taken out, traps its electron, and the hybrid binds it less than that study does, and by under 0.6 eV if at all, on a structure from that study. Whatever that state's energy, the charges +1 and −1 cross 1.53 eV above the valence-band top and 0.72 eV below the conduction-band bottom, so the donor level is at least that deep. The charge of −1 may not be stable at all, since the state at a charge of 0 may lie lower.", "Counting from the valence-band top, the study from r²SCAN+rVV10's energies, in the same gap, has (+1/0) at 1.49 eV; (0/−1) at 1.51 eV. That study's energy at a charge of 0 isn't plain r²SCAN's, whose self-interaction tends to spread a carrier. The trapped electron's energy is taken from its orbital, as calculated in the same structure without that carrier.", "At a charge of +1, it has 1 Te at 1.69 Å. At a charge of −1, it has 1 Al at 1.57 Å.", "With self-interaction taken out, the study in r²SCAN traps an electron 0.76 eV from the conduction-band bottom, at a charge of 0. Methods can differ by half an eV or more on such a carrier, even on one structure.", "These further numbers aren't settled. A state at a charge of 0 isn't counted, since a carrier is bound less than in r²SCAN with its self-interaction taken out. If it is counted, then by HSE06's own states, at +1, 0 and −1, the metastable (+1/0) lies 0.35 eV below the conduction-band bottom."]}, "run_times": {"this_property": ["Our DFT code, r²SCAN single point, 2 runs (14 atoms): 11 s (24 k-points) and 13 s (72 k-points) on 4 vCPUs (AMD EPYC).", "Our DFT code, r²SCAN single point with band energies (14 atoms, 24 k-points, bands at 34 k-points): 9 s on 16 vCPUs (AMD EPYC).", "Our DFT code, r²SCAN single point with band energies, 2 runs (14 atoms): 11 s (54 k-points, bands at 4 k-points) and 12 s (24 k-points, bands at 11 k-points) on 4 vCPUs (AMD EPYC).", "Our DFT code, HSE06 single point with band energies (14 atoms, 36 k-points, bands at 1 k-point): 1.8 min on 16 vCPUs (Intel Xeon).", "Our DFT code, r²SCAN DFPT Γ-point phonons, permittivity and Born charges with their ground state (14 atoms, 36 k-points, further k-points of its own for the field's response): 14 min on 4 vCPUs (AMD EPYC 7R32).", "pydefect, finite-size charge corrections, 17 runs: 2 to 4 s each on 4 vCPUs (Intel Xeon), summing to 41 s.", "Its runs, timed or not, include those on the perfect crystal, and the semilocal search for the defect's structures."]}}